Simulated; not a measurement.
{"formula": "MnH2P2O7", "space_group": "C2/c", "property": "lattice thermal conductivity", "of": {"temperature_K": 600}, "method": {"name": "the phonons' Boltzmann equation with three-phonon, four-phonon and isotope scattering but none by spins, and wave-like tunnelling between branches, on forces from r²SCAN+U", "program": "The DFT code, and phono3py 4.13, with our own scripts for the force constants, the four-phonon rates and the isotopes' scattering", "known_error": "In our test of r²SCAN near 300 K on 7 crystals with such strongly damped phonons, it was typically a factor of 1.4 from the measured value, and mostly too low. None of those was a metal or a magnet, or held hydrogen. Our first tests had four-phonon rates from the quartic constants alone. With this record's method, on r²SCAN's or r²SCAN+rVV10's forces from the DFT code, 68 crystals' conductivities near 300 K lay a median of 12% above their measured values, and missed them by a factor of 1.3 on average. Most of those have no molecular ion."}, "notes": ["The crystal is taken as perfectly ordered, and any mixing of its elements on one kind of site, as in a solid solution, would usually lower the conductivity, and greatly if their masses differ widely.", "The conductivity is a mean over directions, for the perfect lattice as it is at 0 K, whether or not that survives to this temperature.", "The force constants were fitted to the forces in 36 randomly displaced supercells, with Born charges found by perturbation theory with PBEsol+U, on the crystal as relaxed in that, with a U of 3.9 eV on Mn.", "The forces are those of the antiferromagnetic state that was calculated, at 0 K. Heat that the spins carry is left out, and so is their scattering of phonons. That scattering would lower the lattice's part, above all where the spins are disordered. In our test at 300 K, MnF₂, MnO and MnTe, and NiO and Fe₂O₃ with a U, came out at 0.7 to 1.4 times their measured conductivities, but Cr₂O₃ at 3.4 times.", "The strongest bonds set the cubic forces' share, which says little of a loosely held atom.", "The carriers' medians are weighted by the heat that each mode carries, and that of the free path needn't be the product of the other two. These medians follow whichever modes still carry the heat, so more scattering can raise them.", "Branches are counted from the lowest at each wavevector.", "The phonons' mesh has 250 wavevectors, and a listed mode's share of the heat is that of all its equivalent wavevectors together. The modes nearest Γ also stand for the longer waves that the mesh misses, so their shares, and those of the lowest frequencies, depend on the mesh. The four-phonon rates are sampled at random, so the lifetime and share of a mode that is scattered mostly that way can be far off.", "Tunnelling between branches is in the conductivity, and is left out of the shares of the heat and of the medians.", "Hydrogen's zero-point motion is large, and its effect on the force constants is left out. In our test, r²SCAN gave LiH 1.5 times its measured conductivity, and NaH 3 times a pressed pellet's.", "An element's sites are numbered in the order in which the structure lists them.", "The heat capacity and the diffusivity too are the vibrations' alone.", "Wavevectors q are in the reciprocal axes of the conventional cell.", "The remaining notes are on the crystal's structure and ground state.", "In our tests on oxides of divalent Mn or Ni, the gap in r²SCAN with a U was mostly too narrow, by up to 1.8 eV.", "r²SCAN+U can choose the wrong magnetic order, or give one to a crystal that really has none."], "caution": "Some of these results are doubtful; see the notes after them.", "values": {"conductivity_W_per_m_K": 1.8, "conductivity_by_axis_W_per_m_K": {"a": 2.0, "b": 2.0, "c": 1.6}, "principal_conductivities_W_per_m_K": [1.3, 2.0, 2.2], "isotopically_pure_conductivity_W_per_m_K": 1.8, "conductivity_in_100_nm_grains_W_per_m_K": 1.7, "conductivity_by_axis_within_one_100_nm_grain_W_per_m_K": {"a": 1.8, "b": 1.9, "c": 1.5}, "frequency_below_which_heat_is_carried_in_100_nm_grains_cm-1": {"50%": 71, "90%": 263}, "percent_of_heat_by_the_lowest_three_branches_in_100_nm_grains": 64, "lattice_thermal_diffusivity_mm2_per_s": 0.61, "isochoric_heat_capacity_MJ_per_m3_K": 3.01, "heat_carriers": {"median_free_path_nm": 6.9, "median_speed_km_per_s": 2.7, "median_lifetime_ps": 2.3, "percent_of_heat_capacity_that_carries_half_the_heat": 0.88}, "frequency_below_which_heat_is_carried_cm-1": {"50%": 64, "90%": 236}, "percent_of_heat_by_frequency_cm-1": {"0 to 100": 73, "100 to 200": 15, "200 to 300": 4, "300 to 400": 1, "400 to 500": 2, "500 to 600": 2, "over 600": 4}, "percent_of_heat_by_branch": {"1": 25, "2": 22, "3": 21, "4": 4, "5": 3, "6": 2, "7 to 72": 22}, "modes_that_carry_the_most_heat": [{"branch": 1, "at": "q = (0, 1/5, 0)", "equivalent_wavevectors": 2, "frequency_cm-1": 27, "speed_km_per_s": 3.2, "lifetime_ps": 18, "percent_of_heat": 3.6}, {"branch": 3, "at": "q = (1/5, 0, 0)", "equivalent_wavevectors": 2, "frequency_cm-1": 59, "speed_km_per_s": 6.7, "lifetime_ps": 3.4, "percent_of_heat": 3.5}, {"branch": 3, "at": "q = (0, 0, 1/5)", "equivalent_wavevectors": 2, "frequency_cm-1": 36, "speed_km_per_s": 5.1, "lifetime_ps": 8.3, "percent_of_heat": 3.4}, {"branch": 3, "at": "q = (0, 1/5, 0)", "equivalent_wavevectors": 2, "frequency_cm-1": 52, "speed_km_per_s": 5.7, "lifetime_ps": 3.6, "percent_of_heat": 2.4}, {"branch": 2, "at": "q = (0, 1/5, 1/5)", "equivalent_wavevectors": 4, "frequency_cm-1": 40, "speed_km_per_s": 4.2, "lifetime_ps": 4.2, "percent_of_heat": 2.4}, {"branch": 2, "at": "q = (1/5, 1/5, 1/5)", "equivalent_wavevectors": 4, "frequency_cm-1": 47, "speed_km_per_s": 3.9, "lifetime_ps": 5.1, "percent_of_heat": 2.2}, {"branch": 2, "at": "q = (1/5, 0, −1/5)", "equivalent_wavevectors": 2, "frequency_cm-1": 35, "speed_km_per_s": 3.0, "lifetime_ps": 10.0, "percent_of_heat": 1.8}, {"branch": 1, "at": "q = (1/5, 0, 1/5)", "equivalent_wavevectors": 2, "frequency_cm-1": 40, "speed_km_per_s": 4.3, "lifetime_ps": 6.0, "percent_of_heat": 1.7}], "heat_capacity_weighted_anharmonic_linewidth_percent_of_frequency": 5.6, "that_linewidth_without_four_phonon_scattering_percent": 3.6, "cubic_forces_at_classical_thermal_displacements_percent_of_harmonic": 19, "four_phonon_percent_of_heat_carrying_phonons_scattering": 16, "tunnelling_percent_of_conductivity": 35}, "structure": {"cell": {"a": 7.107, "b": 7.893, "c": 9.412, "beta": 101.03}, "sites": [["Mn", "4a", 0, 0, 0], ["H", "8f", 0.2016, 0.2947, 0.1417], ["P", "8f", 0.1686, 0.3774, 0.687], ["O", "4e", 0, 0.5303, 0.25], ["O", "8f", 0.0935, 0.2246, 0.6033], ["O", "8f", 0.1807, 0.1745, 0.1725], ["O", "8f", 0.2439, 0.0158, 0.8889]], "relaxed_in": "r²SCAN+U (U = 1.7 eV on Mn)", "starting_structure": "a calculated one from the Materials Project"}, "ground_state": {"method": "r²SCAN+U", "program": "dft", "energy_above_hull_meV_per_atom": 0, "magnetic_order": "antiferromagnetic"}, "notes_on_the_results": {"notes": ["The isotopes' scattering is by Tamura's formula, with each atom's density of modes from our own sum over 13,888 wavevectors, in place of phono3py's widths.", "The four-phonon rates are our own sum of the golden rule. Beside the quartic constants, their amplitude has the cubic ones in second order, which cancel much of the quartic term where stiff bonds swing.", "Resonances, which the three-phonon rates already count, are subtracted from the four-phonon ones, and a rate that then falls below zero is set to zero.", "The direction of the lowest principal value lies 28° from the normal to a and b.", "The conductivity would be 15% higher without four-phonon scattering, and 1% higher in the relaxation-time approximation.", "Our own correction for the longest sound waves, which phono3py's mesh samples poorly, gives 10% of the conductivity.", "The grains' walls are taken to scatter every phonon. The conductivity in grains includes 0.64 W/(m K) of tunnelling, which was calculated again with the walls' scattering added to the modes' widths. The values by axis within one grain include tunnelling.", "Tunnelling isn't calculated again for the mean values without four-phonon scattering and with one isotope of each element, but is held at 0.64 W/(m K).", "By the fitted force constants, the lowest optical mode at Γ is 99 cm⁻¹, moving the atoms mostly along a, with 67% of its kinetic energy on O (27% on O3 and 17% on O1) and 32% on P; and the lowest mode of the waves that double the cell, at q = (0, 0, 1/2), is 57 cm⁻¹, with 54% of its kinetic energy on O (15% on O3 and 15% on O4), 29% on P and 17% on Mn. A mode can be low because its atoms are heavy, so these shares needn't show which atom is held most loosely.", "At 600 K its phonons are strongly damped. Heat then also shifts their frequencies, which is left out, and can change the value by a third or more.", "A separate calculation of its harmonic spectrum, by frozen waves, found no imaginary mode at its own wavevectors."]}, "run_times": {"this_property": ["Drawing of randomly displaced supercells: 7 s on 4 vCPUs (Intel Xeon).", "r²SCAN+U single point, 40 runs (spin-polarised): from 11 s (144 atoms, 2 k-points) to 3.6 min (240 atoms, 6 k-points) on 16 vCPUs, summing to 30 min.", "PBEsol+U single point, 2 runs (48 atoms, spin-polarised): 13 s (72 k-points) and 16 s (24 k-points) on 16 vCPUs (AMD EPYC).", "PBEsol+U relaxation (48 atoms, 24 k-points, spin-polarised, 10 steps): 28 s on 16 vCPUs (AMD EPYC).", "PBEsol+U single point with band energies, 3 runs (48 atoms, 72 k-points, spin-polarised): from 15 s (bands at 10 k-points) to 60 s (bands at 35 k-points) on 16 vCPUs, summing to 2.2 min.", "PBEsol+U DFPT permittivity and Born charges with their ground state (48 atoms, 24 k-points, further k-points of its own for the field's response, spin-polarised): 62 s on 16 vCPUs (AMD EPYC).", "phono3py and our own script, phonon Boltzmann transport with three-phonon scattering and randomly sampled four-phonon processes, after a fit of force constants to given forces (24 atoms, 250 three-phonon q-points): 32 min on 16 vCPUs (AMD EPYC).", "Together these used 18 vCPU-hours."]}}